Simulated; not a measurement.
{"formula": "AgRh(SO4)2", "space_group": "C2/m", "property": "spin–orbit splittings at the band edges", "method": {"name": "r²SCAN with spin–orbit coupling", "program": "dft", "known_error": "In our tests on 11 semiconductors with no atom heavier than tellurium, r²SCAN's split-off energies were typically 5% under the measured ones (in Carrier and Wei, arXiv:cond-mat/0403409), while its gaps are usually too narrow, and its spin splittings have had only one test against measurement (Sakano et al., arXiv:1205.3005)."}, "notes": ["The bands, and so the gap, were made self-consistent with spin–orbit coupling, with no atom moved.", "The crystal has an inversion, which with time reversal keeps every level twofold, so no band's spins are split.", "Coordinates of k are in the reciprocal axes of the conventional cell.", "The remaining notes are on the crystal's structure and ground state.", "r²SCAN puts Cu's and Ag's filled d levels too high, so such a compound's gap is typically 0.8 to 1.5 eV too narrow, and can close."], "structure": {"cell": {"a": 7.941, "b": 5.17, "c": 7.276, "beta": 93.01}, "sites": [["Ag", "2a", 0, 0, 0], ["Rh", "2c", 0, 0, 0.5], ["S", "4i", 0.3664, 0, 0.7134], ["O", "4i", 0.2534, 0, 0.5452], ["O", "4i", 0.2878, 0, 0.8874], ["O", "8j", 0.0211, 0.2646, 0.2943]], "relaxed_in": "r²SCAN", "starting_structure": "a calculated one from the Materials Project"}, "values": {"r²SCAN_gap_without_the_coupling_eV": 1.6, "r²SCAN_gap_with_the_coupling_eV": 1.58, "valence_top_at": "near k = (0, 0.53, 0)", "conduction_bottom_at": "zone-boundary point k = (0.5, 0.5, −0.5)", "valence_spin_splitting_meV": 0, "valence_spin_splitting_coefficient_α_eV_Å": 0, "conduction_spin_splitting_meV": 0, "conduction_spin_splitting_coefficient_α_eV_Å": 0}, "ground_state": {"method": "r²SCAN", "program": "dft", "energy_above_hull_meV_per_atom": 0, "magnetic_order": "none"}, "notes_on_the_results": {"notes": ["Without the coupling, neither edge is a threefold level that lies clear of the other bands, so no split-off energy is given."]}, "run_times": {"this_property": ["r²SCAN+SOC single point with band energies (12 atoms, 64 k-points, with a search for the band edges over many further k-points): 9 s on 16 vCPUs (AMD EPYC)."]}}